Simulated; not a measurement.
{"formula": "Rb2YBiSe4", "space_group": "P2/m", "property": "electric field gradients and quadrupole couplings", "method": {"name": "r²SCAN+rVV10", "program": "our DFT code", "known_error": "In our tests on 74 crystals, 83 quadrupole couplings of various elements lay typically 10% from the measured ones, and within 25% four times in five, though small ones can be far off."}, "notes": ["The gradients are for atoms at rest. Vzz is the tensor's principal value of largest size. A coupling is the size of eQVzz/h, for the isotope's tabulated quadrupole moment Q (Stone, IAEA, INDC(NDS)-0833, 2021, and for Bi arXiv:2503.19488). A site's number counts its element's sites in the structure's order. The gradients are calculated with harder PAW data than usual, which can change the gradients at elements other than Bi by about a tenth.", "Spin–orbit coupling is left out, which can move the gradients at and beside Bi. In our tests it moved some heavy elements' by next to nothing, and Bi's in Bi₂Se₃ by over half.", "The remaining notes are on the crystal's structure and ground state.", "Without spin–orbit coupling, the gap in r²SCAN+rVV10 of a compound of Pb, Bi or Po can be far wider than the real one, as it is in PbTe and Bi₂Te₃.", "With spin–orbit coupling a gap in r²SCAN+rVV10 is usually too narrow, so it needn't be nearer the real one than the gap without."], "values": {"sites": {"Rb1": {"Vzz_1e21_V_per_m2": -4.94, "asymmetry": 0.01, "isotope": "87Rb", "quadrupole_coupling_size_MHz": 16.0, "highest_NQR_line_MHz": 7.98}, "Rb2": {"Vzz_1e21_V_per_m2": -4.97, "asymmetry": 0.08, "isotope": "87Rb", "quadrupole_coupling_size_MHz": 16.0, "highest_NQR_line_MHz": 8.03}, "Y": {"Vzz_1e21_V_per_m2": 1.62, "asymmetry": 0.02}, "Bi": {"Vzz_1e21_V_per_m2": 4.4, "asymmetry": 0.49, "Vzz_axis": "at 37° to its shortest bond (to Se)", "isotope": "209Bi", "quadrupole_coupling_size_MHz": 44.9, "highest_NQR_line_MHz": 7.34}, "Se1": {"Vzz_1e21_V_per_m2": 12.2, "asymmetry": 0.09}, "Se2": {"Vzz_1e21_V_per_m2": -12.5, "asymmetry": 0.12}}}, "structure": {"cell": {"a": 7.389, "b": 4.238, "c": 8.263, "beta": 107.09}, "sites": [["Rb", "1a", 0, 0, 0], ["Rb", "1e", 0.5, 0.5, 0], ["Y", "1f", 0, 0.5, 0.5], ["Bi", "1g", 0.5, 0, 0.5], ["Se", "2m", 0.227, 0, 0.6991], ["Se", "2n", 0.259, 0.5, 0.2973]], "relaxed_in": "r²SCAN+rVV10", "starting_structure": "a calculated one from the Alexandria database"}, "ground_state": {"method": "r²SCAN+rVV10", "program": "our DFT code", "energy_above_hull_meV_per_atom": 0, "magnetic_order": "none"}, "repeats": [{"of": "a calculation of field gradients", "report": ["Electric field gradients at Bi, by VASP in r²SCAN+rVV10, for the crystal at rest. Vzz is the tensor's principal value of largest size, in 10²¹ V/m², and η its asymmetry. C_Q is the size of eQVzz/h, for ²⁰⁹Bi, which has spin 9/2 and Q = −422 mb. Every atom is held where it was in our DFT code's calculation of the field gradients.", "Bi: Vzz = +4.44 at 37° to its shortest bond (to Se) and η = 0.56, so ²⁰⁹Bi has C_Q = 45.3 MHz and its highest NQR line at 7.36 MHz.", "Vzz at other sites: Rb1 −5.09, Rb2 −5.11, Y +1.53, Se1 +11.7, Se2 −12.0.", "Spin–orbit coupling is left out, which can move the gradients at and beside Bi.", "In our tests in r²SCAN, gradients of over 10²¹ V/m² differed between the two codes by 2.5% in the median, and by 14% or more at one site in ten. At Bi, our DFT code's come from harder PAW data than its usual ones.", "The number of sites follows from the structure, which the repeat holds, so it isn't checked."]}], "notes_on_the_results": {"notes": ["By Löwdin's projections, Bi's p orbital along the axis of Vzz holds 0.72 electrons, and the two across it 0.75 each on average. These counts move charge from anions to cations, so they compare only between sites with like neighbours, and to about 0.03 electron. In our tests an imbalance of under 0.2 electron followed the gradient poorly."]}, "run_times": {"this_property": ["Our DFT code, r²SCAN+rVV10 single point with electric field gradients (8 atoms, 168 k-points, 800 eV cutoff): 92 s on 4 vCPUs (Intel Xeon).", "Our DFT code, r²SCAN+rVV10 single point (8 atoms, 168 k-points): 36 s on 4 vCPUs (Intel Xeon).", "Together these used 8.5 vCPU-minutes."]}}